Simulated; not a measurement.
{"formula": "InPS4", "space_group": "I-4", "property": "point defect", "of": {"defect": "Zr on In's site"}, "method": {"name": "r²SCAN supercell at one k-point, searched from several starting structures in PBEsol, corrected for its size, and set against HSE06's band edges", "program": "VASP 6.6.1, with our DFT code for the band edges and the permittivity, and pydefect 0.10.1 for the correction", "known_error": "Twenty donors' levels were 0.15 eV from measured ones on average, but the seven deeper than 0.1 eV were 0.4 off and the worst 1.4; formation energies were 0.5 eV off for Schottky and Frenkel pairs, nearly all in halides, and a like calculation of neutral oxygen vacancies was 0.8 eV off."}, "notes": ["Charges from +1 to −3 were calculated, in a supercell of 48 atoms whose images lie 11.5 Å apart. There, at one mean-value k-point, away from Γ, VASP relaxed 15 defect structures with PBEsol, and then, with r²SCAN, the best at each charge that the defect held. A relaxation stops, often at its first step in the second functional, once it is predicted to gain under 4 meV more in the first or 8 meV in the second, and that gain is counted. One that runs out of steps may have up to 50 meV left. The size correction (after Kumagai and Oba) uses a static permittivity of 7.6 to 10.1 by axis.", "Each charge's spin was chosen at a k-point that splits degenerate levels, and in PBEsol unless another came close there, so a higher one may be the true one. Only the nearest neighbours are listed, so longer bonds may be left out.", "The remaining notes are on the crystal's structure and ground state.", "The gap in r²SCAN is typically 20 to 30% too narrow, by our tests."], "caution": "Some of these results are doubtful; see the notes after them.", "structure": {"cell": {"a": 5.757, "c": 9.043}, "sites": [["In", "2a", 0, 0, 0], ["P", "2c", 0, 0.5, 0.25], ["S", "8g", 0.1953, 0.2688, 0.3693]], "relaxed_in": "r²SCAN", "starting_structure": "a measured one from the Crystallography Open Database"}, "values": {"stable_charges": null, "transition_levels": null, "formation_energy_with_fermi_level_at_valence_band_top_eV": null, "formation_energy_with_fermi_level_in_mid_gap_eV": null}, "ground_state": {"method": "r²SCAN", "program": "our DFT code", "energy_above_hull_meV_per_atom": 0, "magnetic_order": "none"}, "notes_on_the_results": {"notes": ["The band edges are HSE06's, by our DFT code, 3.5 eV apart. Aligned by the mean electrostatic potential, HSE06's valence-band top lies 0.42 eV below r²SCAN's, and its conduction-band bottom 0.18 eV above r²SCAN's, whose gap is 2.89 eV with the supercell's settings. Unless it is said below, a deep level stays put while those edges move, so its depth changes by that edge's shift.", "The defect's levels aren't settled, since at a charge of −3 the whole cell rearranged. Started from the same rearrangement, the perfect supercell gains nothing that matters in PBEsol, so the rearrangement is the defect's own, and reaches too far for this cell.", "The study goes on without counting those runs of the defect, so none of the numbers below is settled. That leaves no calculated state at a charge of −3, though one there may be stable. It may lie far lower, so any formation energy below may be far too high, and any charge beyond those that were calculated is a guess. As the Fermi level rises through the gap, the defect's charge goes from +1 to 0, then −1, then −2. (+1/0) lies 1.83 eV above the valence-band top and 1.67 eV below the conduction-band bottom. (0/−1) lies 2.71 eV above the valence-band top and 0.79 eV below the conduction-band bottom. (−1/−2) lies 2.73 eV above the valence-band top and 0.77 eV below the conduction-band bottom. A missing state could only deepen the donor level.", "At a charge of +1, it has 5 S at 2.47 to 2.95 Å, where In had 4 S at 2.50 Å, and lies 0.7 Å off the site. At a charge of 0, with one unpaired electron and 75% of the atoms' spin on one Zr, it has 4 S at 2.48 to 2.54 Å, where In had 4 S at 2.50 Å, and lies 0.5 Å off the site. At a charge of −1, with two unpaired electrons and 65% of the atoms' spin on one Zr and one In, it has 5 S at 2.49 to 2.71 Å, where In had 4 S at 2.50 Å, and lies 0.5 Å off the site. At a charge of −2, with one unpaired electron and 73% of the atoms' spin on one Zr, it has 5 S at 2.51 to 2.57 Å, where In had 4 S at 2.50 Å, and lies 0.3 Å off the site, and one S atom has moved 1.0 Å towards the defect's site.", "Formation energy, not settled: 2.25 eV with the Fermi level in mid-gap (0.50 eV at the valence-band top and 0.77 eV at the conduction-band bottom), under the conditions of growth that favour the defect most, with chemical potentials, counted from the elements at 0 K, of −5.67 eV for Zr and −2.04 eV for In, in equilibrium with solid In₄(P₂S₆)₃ from the Materials Project and solid ZrS₃ from the Materials Project.", "At a charge of 0 the defect can capture a hole from the valence-band top, which frees 1.83 eV. Its luminescence isn't settled, since its levels aren't, so these numbers are only for information. The atoms then move, by 3.2 amu^½ Å in mass-weighted distance, and give 0.27 eV to phonons, so the emission peaks at 1.56 eV. Of that relaxation, 0.15 eV is the correction for the cell's size, mostly for the ions' polarisation beyond it. The motion and its forces are only those within the cell. By the forces that set off that motion, the phonons' mean energy is 43 meV, and so the Huang–Rhys factor is 6.4. That makes the band 0.25 eV wide at half its height in the cold, and 0.31 eV at 300 K. The two states' parabolas cross 2.2 eV up, which is the classical barrier to capture without light. Any error in HSE06's gap passes into these energies.", "At a charge of −3 at least one starting structure didn't settle, or rearranged the whole cell, and is left out. Where Zr has a partly filled d or f shell, its levels are less sure, since r²SCAN misplaces such a shell.", "These further numbers aren't settled. A state at a charge of −3 isn't counted, since the whole cell rearranged. If it is counted, then by r²SCAN's own states, at +1, 0, −1, −2 and −3, (0/−3) lies 0.87 eV below the conduction-band bottom.", "The remaining notes are on the crystal's structure and ground state.", "Learned potentials relaxed some other structures of this formula and put them higher, and DFT didn't calculate them, so one may still be lower."]}, "run_times": {"this_property": ["Our DFT code, r²SCAN single point (6 atoms, 4×4×4 k-mesh): 6 s on 4 vCPUs (AMD EPYC).", "Our DFT code, HSE06 single point with band energies (6 atoms, 4×4×4 k-mesh, bands at 1 k-point): 15 s on 16 vCPUs (AMD EPYC).", "Our DFT code, r²SCAN single point with band energies (6 atoms, 5×5×5 k-mesh, bands at 4 k-points): 7 s on 4 vCPUs (AMD EPYC).", "Our DFT code, r²SCAN DFPT Γ-point phonons, permittivity and Born charges with their ground state (6 atoms, 5×5×5 k-mesh, further k-points of its own for the field's response): 17 s on 16 vCPUs (AMD EPYC).", "pydefect, finite-size charge corrections, 17 runs: 2 to 3 s each on 4 vCPUs (AMD EPYC), summing to 36 s.", "Its runs, timed or not, include those on the perfect crystal, and any on an element, but not those behind its hull of competing phases."]}}